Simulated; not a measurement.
{"formula": "Ag2PO3F", "space_group": "C2/c", "property": "lattice thermal conductivity", "of": {"temperature_K": 600}, "method": {"name": "the phonons' Boltzmann equation with three-phonon, four-phonon and isotope scattering, and wave-like tunnelling between branches, on forces from r²SCAN", "program": "The DFT code, phono3py 4.13 and FourPhonon 1.3, with our own scripts for the force constants", "known_error": "In our tests near 300 K, some in PBEsol, crystals that were too anharmonic for this method or had imaginary modes came out at 0.3 to 4 times the measured value."}, "notes": ["An element's sites are numbered in the order in which the structure lists them.", "Wavevectors q are in the reciprocal axes of the conventional cell.", "The remaining notes are on the crystal's structure and ground state.", "r²SCAN puts Cu's and Ag's filled d levels too high, so such a compound's gap is typically 0.8 to 1.5 eV too narrow, and can close."], "caution": "Some of these results are doubtful; see the notes after them.", "structure": {"cell": {"a": 9.35, "b": 5.446, "c": 14.825, "beta": 84.83}, "sites": [["Ag", "4a", 0, 0, 0], ["Ag", "4e", 0, 0.0336, 0.25], ["Ag", "8f", 0.1255, 0.4466, 0.6768], ["P", "8f", 0.1947, 0.4506, 0.883], ["O", "8f", 0.0802, 0.2547, 0.8751], ["O", "8f", 0.1539, 0.1491, 0.1146], ["O", "8f", 0.1839, 0.3364, 0.3176], ["F", "8f", 0.1571, 0.4339, 0.4805]], "relaxed_in": "r²SCAN", "starting_structure": "a measured one from the Crystallography Open Database"}, "values": {"conductivity_W_per_m_K": null}, "ground_state": {"method": "r²SCAN", "program": "dft", "energy_above_hull_meV_per_atom": 4, "magnetic_order": "none"}, "notes_on_the_results": {"notes": ["The conductivity isn't settled, since at 600 K the calculated widths of its phonons are on average 35.8% of their frequencies, counting none as over 100%, and we trust this perturbation theory only up to 8%. Without four-phonon scattering, whose calculated rates are unsure once they are so high, the mean width would be 15.7%. The fitted force constants give no imaginary phonon.", "The solution itself came to 0.67 W/(m K), as a mean over directions. That and the figures below may be far off, and count as no values. In our tests, crystals that were too anharmonic mostly came out at 0.4 to 0.9 times their measured conductivities, but CuI at 4 times. The force constants were fitted to the forces in 70 randomly displaced supercells, with Born charges found by perturbation theory with r²SCAN.", "By direction, the solution came to 0.72 W/(m K) along a, 0.67 along b and 0.64 along c, and its principal values are 0.62, 0.67 and 0.73. The lowest lies 17° from the normal to a and b.", "The heat capacity is 2.79 MJ/(m³ K). In displacements as large as classical thermal motion's, the cubic forces are 22% of the harmonic ones. The strongest bonds set that figure, which says little of a loosely held atom. Over all the modes, most of which carry little heat, the phonons' widths are on average 35.8% of their frequencies, and would be 15.7% without four-phonon scattering. Four-phonon collisions make 49% of the scattering of those that carry the heat.", "Half of the heat is carried by phonons below 40 cm⁻¹, and nine tenths below 532, in a spectrum that reaches 1145 and whose widest gap runs from 542 to 769. Half is carried by free paths of over 0.35 nm, in modes that hold 2.4% of the heat capacity. Half is carried by phonons that are faster than 1.2 km/s, and half by those that live longer than 0.38 ps. These medians follow whichever modes still carry the heat, so more scattering can raise them.", "By frequency, in steps of 200 cm⁻¹ from zero, the shares of the heat are 77, 5, 9, 2, 1 and 6%. By branch, counted from the lowest at each wavevector, the first 6 carry 14, 20, 7, 5, 5 and 2%, and the other 78 together 48%.", "These are the 8 modes with the largest shares of the heat on this mesh of 210 wavevectors, each with its number of equivalent wavevectors, its frequency, speed and lifetime, and their joint share: branch 2 at q = (0, 1/7, 1/3), ×4, 17 cm⁻¹, 1.5 km/s, 1.7 ps, 2.0%; branch 2 at q = (1/5, 0, 0), ×2, 10 cm⁻¹, 1.6 km/s, 2.6 ps, 1.7%; branch 5 at q = (0, 1/7, 0), ×2, 31 cm⁻¹, 2.9 km/s, 0.55 ps, 1.6%; branch 2 at q = (1/5, 1/7, 0), ×4, 13 cm⁻¹, 1.3 km/s, 1.7 ps, 1.6%; branch 2 at q = (0, 1/7, 0), ×2, 11 cm⁻¹, 1.4 km/s, 2.2 ps, 1.5%; branch 7 at q = (1/5, 1/7, 0), ×4, 41 cm⁻¹, 2.5 km/s, 0.45 ps, 1.4%; branch 1 at q = (1/5, 1/7, 0), ×4, 13 cm⁻¹, 1.4 km/s, 1.5 ps, 1.4%; branch 3 at q = (1/5, 0, 0), ×2, 26 cm⁻¹, 2.6 km/s, 0.76 ps, 1.4%. The modes nearest Γ also stand for the longer waves that the mesh misses, so their shares, and those of the lowest frequencies, depend on the mesh. The four-phonon rates are sampled at random, so the lifetime and share of a mode that is scattered mostly that way can be far off.", "It would be 24% higher without four-phonon scattering, the same with one isotope of each element, and the same by relaxation times. Tunnelling between modes gives 90% of it, or 0.61 W/(m K), which is left out of the shares of the heat above. In grains of 100 nm, whose walls scatter every phonon, it is 0.67 W/(m K), or 100% as much. That includes 0.61 W/(m K) of tunnelling, which was calculated again with the walls' scattering added to the modes' widths. Of the heat in those grains, tunnelling aside, half is carried below 40 cm⁻¹ and nine tenths below 532, and the lowest three branches carry 39%. With tunnelling, the conductivity within such a grain is 0.72 W/(m K) along a, 0.67 along b and 0.64 along c. Tunnelling isn't calculated again for the mean values without four-phonon scattering and with one isotope of each element, but is held at 0.61 W/(m K).", "By the fitted force constants, the lowest optical mode at Γ is 27 cm⁻¹, moving the atoms mostly along b, with 65% of its kinetic energy on Ag (38% on Ag1 and 27% on Ag3), 14% on O and 11% on P; and the lowest mode of the waves that double the cell, at q = (0, 0, 1/2), is 13 cm⁻¹, with 69% of its kinetic energy on Ag (35% on Ag3 and 17% on Ag2) and 16% on O. Under 40 cm⁻¹ the fit can be off by tens of cm⁻¹, and can hide a weak instability. A mode can be low because its atoms are heavy, so these shares needn't show which atom is held most loosely.", "At 600 K its phonons are strongly damped. Heat then also shifts their frequencies, which is left out, and can change the value by a third or more. The widths and the four-phonon share may be too high, and the conductivity too low, since the crystal has stiff bonds, with phonons up to 1145 cm⁻¹, and where such bonds swing, as in a molecular ion, this method can overstate four-phonon scattering.", "A separate calculation of its harmonic spectrum, by frozen waves, found no imaginary mode at its own wavevectors."]}, "run_times": {"this_property": ["Drawing of randomly displaced supercells: 3 s on 4 vCPUs (AMD EPYC).", "r²SCAN single point, 74 runs: from 13 s (112 atoms, 3 k-points) to 94 s (140 atoms, 12 k-points) on 16 vCPUs (AMD EPYC), summing to 38 min.", "r²SCAN DFPT permittivity and Born charges with their ground state (28 atoms, 72 k-points, further k-points of its own for the field's response): 2.6 min on 16 vCPUs (AMD EPYC).", "phono3py and FourPhonon, phonon Boltzmann transport with three-phonon scattering and randomly sampled four-phonon processes, after a fit of force constants to given forces (28 atoms, 210 three-phonon q-points): 14 min on 16 vCPUs (AMD EPYC).", "Together these used 14 vCPU-hours."]}}